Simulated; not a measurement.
{"formula": "YAgSiS4", "space_group": "P2_1/m", "property": "refractive index and optical absorption", "method": {"name": "r²SCAN by independent particles, moved to HSE06's gap, without excitons, local fields, phonons or spin–orbit coupling", "program": "dft", "known_error": "In our tests on 54 crystals with direct gaps over 1.2 eV, it missed the refractive index measured below the gap by 3% on average, while Abbe numbers were about a quarter too high, and absorption near the edge was often only half the measured."}, "notes": ["The onsets share the error of HSE06's gap. In our tests on 80 compounds of Cu or Ag, HSE06 missed the measured gap by 0.35 eV on average, and was usually too narrow.", "The remaining notes are on the crystal's structure and ground state.", "r²SCAN puts Cu's and Ag's filled d levels too high, so such a compound's gap is typically 0.6 to 1.1 eV too narrow, and can close."], "structure": {"cell": {"a": 6.409, "b": 6.636, "c": 7.487, "beta": 96.02}, "sites": [["Ag", "2e", 0.1518, 0.25, 0.0191], ["Y", "2e", 0.2245, 0.25, 0.5571], ["Si", "2e", 0.7217, 0.25, 0.6896], ["S", "2e", 0.49, 0.25, 0.8631], ["S", "2e", 0.6001, 0.25, 0.4172], ["S", "4f", 0.06, 0.5043, 0.2685]], "relaxed_in": "r²SCAN", "starting_structure": "a calculated one from the Alexandria database"}, "values": {"refractive_index_at_long_wavelengths": 2.35, "electronic_permittivity": 5.53, "refractive_index_at_589_nm": 2.46, "refractive_index_at_589_nm_by_polarisation": {"along b": 2.42, "at 39° from c": 2.43, "at 33° from a": 2.54}, "birefringence_at_long_wavelengths": 0.111, "birefringence_at_589_nm": 0.114, "abbe_number": 16, "onset_of_direct_absorption_at_1_per_μm_eV": 3.35, "onset_above_band_gap_eV": 0.47, "onset_of_direct_absorption_at_10_per_μm_eV": 3.98, "direct_absorption_at_589_nm_per_μm": 0, "efficiency_of_an_ideal_solar_cell_0.5_μm_thick_by_direct_absorption_percent": 1.9}, "ground_state": {"method": "r²SCAN", "program": "dft", "energy_above_hull_meV_per_atom": 56, "magnetic_order": "none"}, "notes_on_the_results": {"notes": ["Every transition is moved up by 0.61 eV, which makes the least direct gap 2.88 eV, as in HSE06. That is also its band gap.", "The transition across r²SCAN's least direct gap, at Γ, is forbidden or nearly so: its Kane energy 2|p|²/m is under 0.01 eV. The first transition at that point whose mean Kane energy is 1 eV or more lies 1.81 eV higher.", "Direct absorption that is under 1 per μm, but can still matter in a thick piece, begins at the least direct gap of 2.88 eV.", "Some polarisation reaches 1 per μm at 3.25 eV, and at 3.72 eV all of them do, a spread of 0.47 eV. The first polarisation lies along b and the last at 25° from c, 90° apart.", "Up to 10 eV, the mean ε₂, smoothed by 0.1 eV, has a peak of 8.1 at 6.1 eV.", "Sunlight (AM1.5G) offers 2.5 mA/cm² above the band gap of 2.88 eV, of which a film 500 nm thick on a mirror, with no reflection at its front, absorbs 0.8. With only the radiative loss of a perfect absorber with that gap, a film's efficiency would be 1.9%."]}, "run_times": {"this_property": ["HSE06 single point with band energies (14 atoms, 36 k-points, bands at 4 k-points): 27 s on 16 vCPUs (AMD EPYC).", "r²SCAN single point with independent-particle optics, 2 runs (14 atoms, 54 k-points): 18 s (1 k-point for the optics, 34 empty bands) and 6.7 min (70 empty bands, k·p interpolation between the k-points) on 4 vCPUs (AMD EPYC).", "Together these used 35 vCPU-minutes."]}}